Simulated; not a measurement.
{"formula": "LiPbSb", "space_group": "P4/nmm", "property": "effective masses", "method": {"name": "r²SCAN+rVV10 without spin–orbit coupling or phonons, as the bare bands' conductivity masses, averaged over each edge's carriers at 300 K", "program": "The DFT code and BoltzTraP2 26.3.1", "known_error": "In our tests on two lead chalcogenides, of whose gaps spin–orbit coupling takes much, masses without it were about four times the measured ones or more."}, "notes": ["A carrier's mass is the harmonic mean over directions.", "The distance to the next band is the least at one k-point, among the states within 0.1 eV of the edge.", "Coordinates of k are in the reciprocal axes of the conventional cell.", "The remaining notes are on the crystal's structure and ground state.", "Without spin–orbit coupling, the gap in r²SCAN+rVV10 of a compound of Pb, Bi or Po can be far wider than the real one, as it is in PbTe and Bi₂Te₃.", "With spin–orbit coupling a gap in r²SCAN+rVV10 is usually too narrow, so it needn't be nearer the real one than the gap without."], "caution": "Some of these results are doubtful; see the notes after them.", "structure": {"origin_choice": 2, "cell": {"a": 4.684, "c": 6.969}, "sites": [["Li", "2a", 0.75, 0.25, 0], ["Pb", "2c", 0.25, 0.25, 0.3248], ["Sb", "2c", 0.25, 0.25, 0.76]], "relaxed_in": "r²SCAN+rVV10", "starting_structure": "a calculated one from the Open Quantum Materials Database"}, "values": {"electron_mass_mₑ": 0.17, "electron_masses_by_direction_mₑ": {"in the ab plane": 0.41, "along c": 0.08}, "electron_density_of_states_mass_mₑ": 1.3, "effective_density_of_conduction_states_at_300_K_per_cm3": 3.6e+19, "conduction_bottom_at": "near k = (0.49, 0.13, 0.5)", "distance_to_the_next_conduction_band_eV": 0.0, "hole_mass_mₑ": 0.15, "hole_masses_by_direction_mₑ": {"in the ab plane": 0.11, "along c": 1.1}, "hole_density_of_states_mass_mₑ": 1.0, "effective_density_of_valence_states_at_300_K_per_cm3": 2.5e+19, "valence_top_at": "near k = (0.36, 0, 0.01)", "distance_to_the_next_valence_band_eV": 0.41}, "ground_state": {"method": "r²SCAN+rVV10", "program": "dft", "energy_above_hull_meV_per_atom": 0, "magnetic_order": "none"}, "notes_on_the_results": {"notes": ["Spin–orbit coupling, which is left out, takes much of HSE06's gap, so the real masses may be far from these, and even several times lighter.", "With spin–orbit coupling HSE06 leaves little or no gap, so the real crystal may be a semimetal without these band edges."]}, "run_times": {"this_property": ["r²SCAN+rVV10 single point with band energies, 2 runs (6 atoms, 150 k-points): 5 s (bands at 2 k-points) and 8 s (bands at 50 k-points) on 4 vCPUs (Intel Xeon).", "r²SCAN+rVV10 single point with band energies, 5 runs (6 atoms, 150 k-points): from 5 s (bands at 230 k-points) to 8 s (bands at 258 k-points) on 16 vCPUs (AMD EPYC), summing to 31 s.", "BoltzTraP2, band interpolation and Boltzmann transport (6 atoms, 6 bands, 755 irreducible k-points): 40 s on 4 vCPUs (AMD EPYC).", "Together these used 12 vCPU-minutes."]}}